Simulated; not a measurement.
{"material": "amorphous SiO₂/largely crystalline HfO₂ with an oxide layer of 50% Sn and 50% Sr", "family": "dipole layers between amorphous silica and largely crystalline hafnia", "design": {"dopant": "Sr", "codopant": "Sn", "share": 50}, "added_cations_1e14_per_cm2": {"Sn": 3.63, "Sr": 3.63}, "method": "Learned potentials made this structure. NEP89 quenched the two films, and PET-MAD relaxed them, and then, with every mass set to 25 u, melted the middle of the stack at 5000 K, held it at 3200 K for 4.5 ps, cooled it to 1400 K in 9 ps and then to 100 K, and relaxed it. r²SCAN at 500 eV (PAW, Γ point, dipole correction) then relaxed it for up to 12 steps, towards 0.12 eV/Å. Atoms tagged 0 stayed where the potentials put them, and those tagged 2 moved as one body. The undoped stacks' and crystalline oxides' values were calculated beforehand in the DFT code, with the same PAW files. A threshold shift is the vacuum step of a blank, which is the same stack with a layer of HfO₂, less this stack's.", "check_against_measurements": "This method missed its check: for six elements, differences between mean shifts were 0.32 V off, where 0.25 was allowed and predicting no change gives 0.44. That supports a large change's direction, and not its size. The other quantities are unchecked. No measured shift was compared for Sn. Measured with Sr alone, in other stacks: the most negative of five caps of unknown dose (Kirsch et al., Applied Physics Letters, 2008), whose shifts were 0.25 to 0.6 V in size (Sivasubramani et al., VLSI Symposium 2007).", "limits": "There is no silicon channel, gate metal or fixed charge, and the layer was put at the interface by hand. The potentials have no explicit long-range electrostatics. PET-MAD's energies favour large dipoles more than r²SCAN's do, so it probably exaggerates differences between layers. The slab's free faces can set its gap. The melt's height is fixed by an assumed volume for each oxide, which the added thickness mostly repeats.", "note": "This is one small glass. Its step scatters from glass to glass by 0.6 to 1.2 V, depending on the layer, so only the mean of many is a prediction. A state's shares are as the DFT code divides it among the atoms, and another division would give other shares.", "zero_of_the_shifts": "The blank only adds HfO₂ to HfO₂, which should shift nothing, yet its vacuum step lies 0.26 ± 0.05 V from that of the stack with no layer, for an unknown cause. So the zero of these shifts is unsure by about that much, and those from the blank were mostly more negative than the measured ones.", "threshold_shift_of_all_cells_V": {"mean": -0.624, "standard_error": 0.077, "cells": 123, "mean_from_the_stack_with_no_layer": -0.378}, "r2SCAN": {"vacuum_step_hafnia_less_silica_eV": -0.33, "slab_gap_eV": 3.267, "highest_filled_state_shares": {"O": 0.94, "Si": 0.04, "Hf": 0.0, "Sn": 0.0, "Sr": 0.01}, "lowest_empty_state_shares": {"O": 0.6, "Si": 0.02, "Hf": 0.04, "Sn": 0.31, "Sr": 0.03}, "threshold_shift_V": -1.359, "largest_force_left_eV_per_angstrom": 0.095, "dopants": {"Sn": {"effective_coordination_number": 5.27, "oxygen_bond_angstrom": 2.046, "share_of_its_oxygens_on_Si": 0.24, "share_of_its_oxygens_on_Hf": 0.59}, "Sr": {"effective_coordination_number": 4.74, "oxygen_bond_angstrom": 2.56, "share_of_its_oxygens_on_Si": 0.39, "share_of_its_oxygens_on_Hf": 0.56}}, "Si_O_Si_bridges": 44, "oxygens_on_one_Si": 8, "O_O_bonds": 0}, "structure_from_the_learned_potentials": {"cell_angstrom": [10.5, 10.5, 29.0], "elements": "O O O O O O O O O Si O O Si Si O Si Si Si O O O O O O O Si O O O O O Si O O O O O O O O O O Si Si Si O Si O O O Si O O O Si Si O O Si Si Si O Si O Si Si O O Si O Si Si O Hf O O O O O O O Hf Hf O O O Hf Hf O Hf O O O Hf Hf O Hf O O O Hf O O O O O O Hf O O O O Hf O O Hf O Hf Hf O O O O Hf O Hf O O O O O Hf O Hf Hf O Hf Hf O Hf O Hf O O Sn O O O O O O O Sr Sr O Sn O Sr O Sn Sr O Sn O", "tags": "10010001001010111010110111011000110111100011001000000010111011111011000022212112122111212112221111111212121121222111112212211211122222122122212211111111111111111111", "positions_angstrom": [[2.173, 2.311, 10.484], [7.977, 2.748, 6.912], [0.426, 9.484, 7.494], [10.451, 9.957, 12.204], [2.584, 2.646, 5.784], [4.185, 0.449, 6.246], [9.515, 9.741, 5.308], [1.795, 5.714, 10.039], [2.039, 4.202, 7.811], [7.746, 1.691, 8.108], [4.564, 2.673, 15.606], [6.371, 1.012, 7.651], [2.516, 1.067, 9.525], [0.568, 9.525, 5.868], [5.934, 3.848, 13.54], [5.384, 5.297, 9.628], [1.948, 6.631, 11.39], [9.56, 9.828, 8.282], [6.49, 10.327, 10.234], [1.297, 8.131, 5.37], [8.229, 6.182, 10.324], [4.108, 0.753, 9.637], [8.597, 4.931, 5.67], [8.388, 8.43, 11.96], [7.611, 2.114, 9.697], [2.2, 2.308, 12.153], [0.085, 3.268, 6.282], [8.239, 5.946, 12.996], [3.574, 6.757, 11.754], [8.351, 9.051, 7.527], [9.152, 0.88, 8.112], [5.559, 10.349, 6.904], [2.271, 0.93, 12.897], [1.314, 8.041, 10.984], [2.138, 6.81, 7.546], [1.626, 10.355, 10.06], [9.764, 9.353, 9.796], [5.988, 2.053, 11.732], [3.592, 3.152, 12.488], [9.245, 4.48, 8.254], [2.243, 1.184, 7.937], [7.773, 6.522, 7.622], [7.802, 6.909, 11.818], [4.915, 7.49, 11.187], [9.147, 3.828, 6.746], [1.614, 5.299, 5.488], [5.129, 3.362, 12.188], [8.038, 7.598, 5.285], [1.598, 0.23, 5.535], [6.657, 4.666, 8.881], [1.607, 3.85, 6.292], [4.051, 5.562, 8.804], [10.165, 6.702, 6.65], [6.602, 9.758, 5.764], [7.052, 1.166, 10.907], [1.216, 6.734, 6.211], [0.964, 3.289, 12.633], [4.448, 3.716, 18.023], [5.033, 9.94, 9.637], [2.69, 1.112, 6.367], [5.978, 3.345, 15.17], [1.137, 6.154, 12.683], [8.886, 9.83, 12.637], [4.41, 8.939, 10.734], [0.564, 9.431, 10.796], [8.066, 5.465, 8.802], [5.264, 4.483, 11.024], [8.179, 0.71, 11.998], [8.619, 6.443, 6.249], [5.19, 9.317, 8.135], [2.451, 5.576, 8.559], [8.099, 9.102, 5.915], [5.636, 3.93, 21.898], [4.166, 7.43, 23.285], [2.871, 2.184, 23.66], [4.304, 5.624, 19.666], [5.313, 9.18, 23.711], [3.169, 5.197, 14.549], [6.985, 5.758, 20.005], [8.166, 3.932, 21.708], [1.791, 7.41, 18.146], [6.753, 5.68, 22.189], [1.502, 2.183, 22.185], [1.782, 2.221, 20.059], [0.8, 8.755, 16.114], [1.712, 0.277, 17.921], [1.503, 9.182, 22.183], [0.484, 5.695, 18.358], [0.064, 2.18, 23.712], [5.689, 2.145, 18.602], [3.964, 6.109, 16.904], [2.872, 9.185, 23.658], [2.87, 5.686, 23.659], [4.166, 0.43, 23.288], [8.463, 3.818, 19.581], [6.816, 9.394, 16.137], [3.051, 3.866, 19.628], [1.7, 3.098, 15.508], [9.66, 4.211, 17.731], [7.005, 2.106, 20.126], [6.02, 9.306, 18.0], [2.916, 7.432, 21.701], [2.006, 9.198, 20.02], [5.311, 5.68, 23.71], [4.256, 2.196, 19.987], [8.12, 5.683, 23.664], [9.474, 2.113, 19.462], [3.324, 4.173, 16.334], [0.386, 3.933, 21.899], [4.61, 0.348, 18.308], [0.387, 7.432, 21.898], [0.064, 9.182, 23.711], [9.417, 7.432, 23.291], [9.651, 9.163, 19.811], [7.231, 2.287, 15.241], [5.759, 5.558, 18.184], [9.889, 4.39, 14.719], [0.475, 9.203, 18.158], [4.165, 3.929, 23.289], [8.166, 0.432, 21.706], [9.72, 7.308, 17.934], [8.122, 2.184, 23.665], [8.168, 7.431, 21.706], [2.878, 0.58, 19.523], [1.734, 5.649, 20.055], [6.754, 2.182, 22.19], [4.502, 8.219, 18.647], [7.038, 9.214, 19.807], [6.941, 3.852, 18.259], [2.916, 0.432, 21.702], [5.638, 0.432, 21.898], [9.419, 0.43, 23.289], [0.387, 0.432, 21.894], [1.501, 5.683, 22.185], [3.144, 7.319, 19.661], [5.313, 2.181, 23.715], [6.754, 9.181, 22.188], [8.525, 0.397, 19.494], [5.64, 7.431, 21.897], [9.416, 3.931, 23.292], [8.122, 9.184, 23.663], [8.346, 7.363, 19.508], [2.914, 3.932, 21.704], [0.063, 5.682, 23.713], [8.11, 0.433, 15.964], [6.943, 7.249, 17.902], [3.559, 8.487, 15.121], [6.148, 7.3, 12.249], [7.12, 0.796, 17.901], [8.706, 9.795, 14.237], [1.929, 4.186, 17.931], [6.051, 4.79, 15.943], [8.601, 3.52, 12.994], [2.067, 0.259, 15.137], [5.684, 6.859, 9.922], [1.295, 4.712, 14.029], [1.021, 5.906, 16.023], [9.221, 7.468, 15.502], [9.538, 5.606, 19.806], [2.375, 7.379, 16.145], [5.132, 6.664, 14.507], [9.274, 10.181, 17.565], [10.338, 3.167, 16.245], [9.832, 1.429, 15.573]]}, "structure_after_r2SCAN": {"cell_angstrom": [10.5, 10.5, 29.0], "elements": "O O O O O O O O O Si O O Si Si O Si Si Si O O O O O O O Si O O O O O Si O O O O O O O O O O Si Si Si O Si O O O Si O O O Si Si O O Si Si Si O Si O Si Si O O Si O Si Si O Hf O O O O O O O Hf Hf O O O Hf Hf O Hf O O O Hf Hf O Hf O O O Hf O O O O O O Hf O O O O Hf O O Hf O Hf Hf O O O O Hf O Hf O O O O O Hf O Hf Hf O Hf Hf O Hf O Hf O O Sn O O O O O O O Sr Sr O Sn O Sr O Sn Sr O Sn O", "tags": "10010001001010111010110111011000110111100011001000000010111011111011000022212112122111212112221111111212121121222111112212211211122222122122212211111111111111111111", "positions_angstrom": [[2.388, 2.408, 10.406], [7.977, 2.748, 6.912], [0.426, 9.484, 7.494], [10.498, 9.924, 12.143], [2.584, 2.646, 5.784], [4.185, 0.449, 6.246], [9.515, 9.741, 5.308], [1.751, 5.703, 10.013], [2.039, 4.202, 7.811], [7.746, 1.691, 8.108], [4.84, 2.54, 15.253], [6.371, 1.012, 7.651], [2.596, 1.098, 9.505], [0.568, 9.525, 5.868], [6.328, 3.658, 13.296], [5.386, 5.298, 9.624], [1.967, 6.654, 11.33], [9.56, 9.828, 8.282], [6.592, 10.287, 10.129], [1.297, 8.131, 5.37], [8.263, 6.11, 10.352], [4.16, 0.707, 9.599], [8.597, 4.931, 5.67], [8.329, 8.508, 11.735], [7.636, 2.142, 9.688], [2.361, 2.359, 12.076], [0.085, 3.268, 6.282], [8.402, 6.16, 13.02], [3.58, 6.721, 11.648], [8.351, 9.051, 7.527], [9.152, 0.88, 8.112], [5.559, 10.349, 6.904], [2.371, 0.94, 12.731], [1.413, 8.082, 10.882], [2.138, 6.81, 7.546], [1.625, 10.463, 10.049], [9.811, 9.339, 9.772], [5.849, 1.889, 11.56], [3.728, 3.184, 12.552], [9.245, 4.48, 8.254], [2.243, 1.184, 7.937], [7.773, 6.522, 7.622], [7.827, 6.97, 11.78], [4.947, 7.461, 11.221], [9.147, 3.828, 6.746], [1.614, 5.299, 5.488], [5.252, 3.295, 12.116], [8.038, 7.598, 5.285], [1.598, 0.23, 5.535], [6.657, 4.666, 8.881], [1.607, 3.85, 6.292], [4.051, 5.562, 8.804], [10.165, 6.702, 6.65], [6.602, 9.758, 5.764], [7.068, 1.135, 10.852], [1.216, 6.734, 6.211], [1.137, 3.389, 12.45], [4.819, 3.585, 17.728], [5.092, 9.908, 9.646], [2.69, 1.112, 6.367], [6.302, 3.187, 14.924], [1.147, 6.219, 12.641], [8.921, 9.825, 12.495], [4.519, 8.949, 10.804], [0.627, 9.454, 10.738], [8.066, 5.465, 8.802], [5.311, 4.448, 10.988], [8.215, 0.728, 11.936], [8.619, 6.443, 6.249], [5.19, 9.317, 8.135], [2.451, 5.576, 8.559], [8.099, 9.102, 5.915], [5.994, 3.777, 21.563], [4.524, 7.278, 22.951], [3.228, 2.031, 23.326], [4.642, 5.484, 19.395], [5.67, 9.027, 23.376], [3.392, 5.401, 14.415], [7.336, 5.627, 19.68], [8.523, 3.779, 21.373], [2.132, 7.264, 17.785], [7.11, 5.527, 21.854], [1.86, 2.03, 21.851], [2.136, 2.076, 19.701], [1.247, 8.639, 15.756], [2.055, 0.146, 17.579], [1.861, 9.029, 21.848], [0.816, 5.562, 17.997], [0.422, 2.027, 23.377], [6.045, 2.014, 18.315], [4.365, 6.058, 16.701], [3.229, 9.032, 23.323], [3.227, 5.534, 23.325], [4.524, 0.277, 22.953], [8.852, 3.644, 19.26], [6.926, 9.304, 15.854], [3.395, 3.726, 19.303], [2.01, 3.09, 15.223], [10.066, 4.0, 17.44], [7.382, 1.964, 19.807], [6.309, 9.197, 17.765], [3.274, 7.279, 21.366], [2.305, 9.053, 19.674], [5.669, 5.527, 23.376], [4.613, 2.056, 19.682], [8.478, 5.53, 23.33], [9.843, 1.928, 19.132], [3.761, 4.121, 16.03], [0.744, 3.78, 21.564], [4.929, 0.261, 17.96], [0.745, 7.28, 21.563], [0.422, 9.029, 23.376], [9.775, 7.279, 22.956], [10.014, 8.985, 19.477], [7.505, 2.118, 15.131], [6.118, 5.396, 17.964], [10.089, 4.296, 14.506], [0.838, 9.042, 17.796], [4.523, 3.777, 22.954], [8.524, 0.279, 21.372], [10.036, 7.168, 17.565], [8.48, 2.031, 23.331], [8.525, 7.278, 21.372], [3.22, 0.429, 19.193], [2.05, 5.49, 19.719], [7.111, 2.029, 21.856], [4.8, 8.196, 18.489], [7.395, 9.067, 19.518], [7.324, 3.7, 17.953], [3.274, 0.28, 21.367], [5.996, 0.279, 21.564], [9.776, 0.278, 22.955], [0.745, 0.279, 21.56], [1.859, 5.531, 21.85], [3.445, 7.159, 19.334], [5.67, 2.028, 23.381], [7.112, 9.029, 21.853], [8.892, 0.221, 19.206], [5.998, 7.278, 21.563], [9.774, 3.778, 22.958], [8.479, 9.032, 23.329], [8.702, 7.229, 19.159], [3.271, 3.779, 21.37], [0.421, 5.529, 23.378], [8.365, 0.276, 15.744], [7.201, 7.128, 17.555], [4.012, 8.462, 14.963], [6.19, 7.236, 12.265], [7.465, 0.627, 17.651], [8.786, 9.628, 14.071], [2.359, 4.152, 17.572], [6.269, 4.636, 15.687], [8.984, 3.801, 12.545], [2.616, 0.153, 14.959], [5.713, 6.853, 9.932], [1.543, 4.723, 13.924], [1.233, 5.875, 15.728], [9.782, 7.303, 15.05], [9.87, 5.476, 19.448], [2.792, 7.203, 15.766], [5.976, 7.087, 14.821], [9.576, 9.97, 17.231], [10.602, 2.959, 15.897], [10.11, 1.228, 15.263]]}, "run_times": ["melt and quench of 2 cells with the learned potential PET-MAD, 64 runs (164 atoms): 2,154 to 6,388 s each on 4 vCPUs (AMD EPYC, Intel Xeon).", "r²SCAN relaxation, 127 runs (164 atoms): 113 to 1,072 s each on 16 vCPUs (AMD EPYC, Intel Xeon).", "HSE06 single point, 3 runs (164 atoms): 432 to 1,224 s each on 16 vCPUs (AMD EPYC, Intel Xeon)."]}